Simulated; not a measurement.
{"formula": "BaCo8P4", "space_group": "I4/m", "property": "altermagnetism and spin splitting", "method": {"name": "r²SCAN", "program": "dft", "known_error": "Its classing of a given order agreed with a second analysis for all 137 antiferromagnets in our tests, so it is as sure as the calculated order and structure."}, "notes": ["The remaining notes are on the crystal's structure and ground state.", "r²SCAN puts the magnetic metals Cr, Fe and Co too low in energy beside many of their compounds, so one that has been made can seem unstable, most of all where that element is among its competing phases.", "r²SCAN can give a metal moments that are too large, or that the real one lacks, and can choose the wrong order."], "caution": "The crystal's structure or ground state is in some doubt; see the notes after the results.", "structure": {"cell": {"a": 9.766, "c": 3.605}, "sites": [["Ba", "2a", 0, 0, 0], ["Co", "8h", 0.0109, 0.3765, 0], ["Co", "8h", 0.2337, 0.6556, 0], ["P", "8h", 0.2291, 0.4203, 0]], "relaxed_in": "r²SCAN", "starting_structure": "a calculated one from the Open Quantum Materials Database"}, "values": {"is_altermagnet": false, "largest_spin_moment_within_a_sphere_μB": 1.05, "best_other_order_less_best_altermagnet_meV_per_magnetic_atom": -30}, "ground_state": {"method": "r²SCAN", "program": "dft", "energy_above_hull_meV_per_atom": 78, "magnetic_order": "antiferromagnetic", "kind_of_order_is_decided_in_this_method": false}, "notes_on_the_results": {"notes": ["In the calculated order, spins are parallel out to 2.53 Å, and opposed in all of the Co2–Co2 pairs at 2.60 Å and in none of the Co1–Co2 pairs at 3.49 Å. An element's sites are numbered as they come in the structure. The real crystal's pattern can be another.", "It isn't an altermagnet, since a translation takes one spin's atoms to the other's, which makes the two spins' bands the same at every k-point. Of the orders that were searched, the best altermagnet lies 30 meV per Co higher. That compares the best order of each sort on the structure and k-points of the search's rougher runs, and so leaves out what each gains by relaxing.", "The remaining notes are on the crystal's structure and ground state.", "The magnetic order is undecided, since the lowest states are too close to rank with confidence."]}}